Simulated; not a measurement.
{"formula": "Cs2Zn(N3)4", "space_group": "Pca2_1", "property": "surface energy and band edges", "of": {"face": "(3 1 0)", "termination": "4 N (out of CsN9), with half a plane of N at 0.48 Å, CsN5 (out of CsN9) at 0.97 Å and ZnN2 at 1.31 Å beneath it as cut"}, "method": {"name": "r²SCAN on a slab", "program": "dft"}, "notes": ["The cut isn't flat, but goes round some atoms.", "The cut breaks 16.2 Cs–N (3.17 to 3.64 Å) bonds per nm², for the two new faces together.", "The slab is bare and stoichiometric. A learned potential (PET-OMat) chose its cut and starting positions, from which r²SCAN relaxed it.", "The remaining notes are on the crystal's structure and ground state.", "r²SCAN makes azides too stable beside N₂. So an azide can seem stable though the real one would release energy by giving off N₂.", "The gap in r²SCAN is typically 20 to 30% too narrow, by our tests."], "caution": "Some of these results are doubtful; see the notes after them.", "structure": {"cell": {"a": 21.666, "b": 6.842, "c": 7.443}, "sites": [["Cs", "4a", 0.0154, 0.1769, 0], ["Cs", "4a", 0.1953, 0.181, 0.2552], ["Zn", "4a", 0.1309, 0.571, 0.7665], ["N", "4a", 0.0561, 0.2309, 0.413], ["N", "4a", 0.0572, 0.3384, 0.5331], ["N", "4a", 0.056, 0.4481, 0.6571], ["N", "4a", 0.0945, 0.8062, 0.2008], ["N", "4a", 0.1089, 0.6724, 0.1157], ["N", "4a", 0.1073, 0.8576, 0.7381], ["N", "4a", 0.1239, 0.5321, 0.0308], ["N", "4a", 0.1354, 0.0009, 0.775], ["N", "4a", 0.1599, 0.1468, 0.8109], ["N", "4a", 0.2059, 0.5347, 0.6188], ["N", "4a", 0.2286, 0.6801, 0.5581], ["N", "4a", 0.2482, 0.8165, -0.0028]], "relaxed_in": "r²SCAN", "starting_structure": "a measured one from the Crystallography Open Database", "slab": {"atoms": 180, "thickness_A": 14.9, "surface_cell": {"a": 7.44, "b": 29.85, "gamma": 90.0}}}, "values": {"surface_energy_J_per_m2": null, "ionisation_energy_eV": null, "electron_affinity_eV": null}, "ground_state": {"method": "r²SCAN", "program": "dft", "energy_above_hull_meV_per_atom": 166, "magnetic_order": "none"}, "notes_on_the_results": {"notes": ["More than 3.5 Å below the face, neighbouring atoms move 0.7 Å against each other as the slab relaxes, so it may no longer be a piece of this crystal. So its figures are unreliable, and none is given as a value."], "on_the_method": {"known_error": "None applies, since it gives no value."}}, "run_times": {"this_property": ["The learned potential PET-OMat, first guess at the structure, which DFT may not use (60 atoms): 15 s on 4 vCPUs (AMD EPYC).", "The learned potential PET-OMat, screening and relaxations of candidate slabs, 5 runs: from 8 s (at most 128 atoms) to 24 min (at most 128 atoms, 8 faces) on 16 vCPUs (AMD EPYC), summing to 66 min.", "r²SCAN relaxation in a fixed cell, 9 runs (cell with vacuum): from 52 s (60 atoms, 9 k-points, 7 steps) to 13 min (180 atoms, 3 k-points, 29 steps) on 16 vCPUs (Intel Xeon), summing to 32 min.", "r²SCAN single point, 15 runs: from 16 s (60 atoms, 12 k-points) to 1.9 min (120 atoms, 9 k-points, cell with vacuum) on 16 vCPUs (Intel Xeon), summing to 13 min.", "r²SCAN single point with band energies, 5 runs: from 19 s (60 atoms, 9 k-points, bands at 1 k-point) to 4.6 min (180 atoms, 3 k-points, bands at 10 k-points, cell with vacuum) on 16 vCPUs (Intel Xeon), summing to 17 min.", "HSE06 single point with band energies (60 atoms, 9 k-points, bands at 2 k-points): 2.4 min on 32 vCPUs (Intel Xeon).", "HSE06 single point, 3 runs (cell with vacuum): from 1.7 min (60 atoms, 4 k-points) to 4.0 min (120 atoms, 2 k-points) on 16 vCPUs (Intel Xeon), summing to 7.4 min.", "Together these used 37 vCPU-hours.", "These runs were for 5 cuts of its faces together."]}}